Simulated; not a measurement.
{"formula": "HgCd7Te8", "space_group": "F-43m", "property": "point defect", "of": {"defect": "Cd on Hg's site"}, "method": {"name": "r²SCAN+rVV10 supercell at one k-point, searched from several starting structures in PBEsol, corrected for its size, and set against HSE06's band edges, with the energies of the states that are stable or nearly so from a larger supercell of 128 atoms", "program": "VASP 6.6.1, with our DFT code for the band edges and the permittivity, and pydefect 0.10.1 for the correction", "known_error": "This sort of defect wasn't checked systematically, but donors' levels deeper than 0.1 eV were 0.4 eV from measured ones on average, and anion vacancies' 0.6 eV; formation energies were 0.5 eV off for Schottky and Frenkel pairs, nearly all in halides, and a like calculation of neutral oxygen vacancies was 0.8 eV off; those tests had no larger supercell."}, "notes": ["Charges from +2 to −2 were calculated, in a supercell of 64 atoms whose images lie 13.0 Å apart. There, at one mean-value k-point, away from Γ, VASP relaxed 17 defect structures with PBEsol, and then, with r²SCAN+rVV10, the best at each charge that the defect held. A relaxation stops, often at its first step in the second functional, once it is predicted to gain under 4 meV more in the first or 8 meV in the second, and that gain is counted. One that runs out of steps may have up to 50 meV left. The size correction (after Kumagai and Oba) uses a static permittivity of 11.7.", "An electron that might trap itself beside it wasn't sought. Only the nearest neighbours are listed, so longer bonds may be left out.", "The remaining notes are on the crystal's structure and ground state.", "Without spin–orbit coupling, a narrow gap in r²SCAN+rVV10 of a compound of Sb, Te, Hg or Tl can be too wide as well as too narrow.", "With spin–orbit coupling a gap in r²SCAN+rVV10 is usually too narrow, so it needn't be nearer the real one than the gap without."], "caution": "Some of these results are doubtful; see the notes after them.", "structure": {"cell": {"a": 13.037}, "sites": [["Hg", "4a", 0, 0, 0], ["Cd", "4b", 0.5, 0.5, 0.5], ["Cd", "24g", 0.0003, 0.25, 0.25], ["Te", "16e", 0.375, 0.375, 0.375], ["Te", "16e", 0.8747, 0.8747, 0.8747]], "relaxed_in": "r²SCAN+rVV10", "starting_structure": "an ordered model of a disordered alloy, made by putting other elements into a structure from the Materials Project or the Crystallography Open Database and relaxing it with the learned potential PET-OMat"}, "values": {"host_band_gap_eV": 1.28, "stable_charges": [0], "transition_levels": [], "formation_energy_with_fermi_level_at_valence_band_top_eV": {"0": -0.02}, "formation_energy_with_fermi_level_in_mid_gap_eV": -0.02, "growth_for_these_energies": {"favours_the_defect": "most", "chemical_potentials_from_elements_at_0_K_eV": {"Cd": -0.71, "Hg": 0.0}, "in_equilibrium_with": ["solid CdTe from the Materials Project", "solid HgTe from the Materials Project"]}}, "ground_state": {"method": "r²SCAN+rVV10", "program": "our DFT code", "energy_above_hull_meV_per_atom": 2, "magnetic_order": "none"}, "notes_on_the_results": {"notes": ["Aligned by the mean electrostatic potential, HSE06's valence-band top lies 0.22 eV below r²SCAN+rVV10's, and its conduction-band bottom 0.21 eV above r²SCAN+rVV10's, whose gap is 0.85 eV with the supercell's settings. These values leave out spin–orbit coupling, which narrows the ground state's gap by 0.25 eV. Unless it is said below, a deep level stays put while those edges move, so its depth changes by that edge's shift.", "With r²SCAN+rVV10, VASP also relaxed the states that are stable or nearly so in a larger supercell, of 128 atoms whose images lie 18.4 Å apart, and corrected them likewise. That changed their energies by 0.00 eV at 0. The results include those changes, while the structures and any other state's energy are the first cell's. Counting from the valence-band top, the first cell alone gave no level in the gap.", "The defect is neutral at every Fermi level, with no level in the gap.", "At a charge of 0, it has 4 Te at 2.80 to 2.84 Å, where Hg had 4 Te at 2.83 Å.", "These energies put the crystal 2 meV per atom above its competing phases of other formulas, which is within the functional's error, so it is taken as level with them, which narrows the chemical potentials' range or fixes them.", "With the Fermi level at the valence-band top, the formation energy is 1.23 eV at a charge of +2. By these runs that charge is never stable, and in a larger cell the defect may not keep it.", "When neutral it costs about nothing, so it mixes freely with the host.", "The remaining notes are on the crystal's structure and ground state.", "The ground state's band edges weren't searched for again with spin–orbit coupling, so its gap with that may be too wide."]}, "run_times": {"this_property": ["Our DFT code, r²SCAN single point, 2 runs (16 atoms): 5 s (16 k-points) and 16 s (4×4×4 k-mesh) on 4 vCPUs (AMD EPYC).", "Our DFT code, r²SCAN single point with band energies (16 atoms, 4×4×4 k-mesh, bands at 20 k-points): 15 s on 16 vCPUs (AMD EPYC).", "Our DFT code, r²SCAN single point with band energies, 2 runs (16 atoms, 4×4×4 k-mesh): 23 s (bands at 2 k-points) and 26 s (bands at 4 k-points) on 4 vCPUs (AMD EPYC).", "Our DFT code, HSE06 single point with band energies (16 atoms, 3×3×3 k-mesh, bands at 1 k-point): 93 s on 16 vCPUs (AMD EPYC).", "Our DFT code, r²SCAN DFPT Γ-point phonons, permittivity and Born charges with their ground state (16 atoms, 4×4×4 k-mesh, further k-points of its own for the field's response): 3.0 min on 16 vCPUs (AMD EPYC).", "pydefect, finite-size charge corrections, 14 runs: 2 to 3 s each on 4 vCPUs, summing to 31 s.", "Its runs, timed or not, include those on the perfect crystal, and any on an element, but not those behind its hull of competing phases."]}}